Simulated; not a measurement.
{"formula": "KPuF6", "space_group": "P-31c", "property": "band gap", "method": {"name": "HSE06, without phonons or spin–orbit coupling", "program": "dft", "known_error": "We have no test on such magnets, and in our tests on four magnetic dioxides of actinides HSE06 missed the measured gap by 0.3 eV on average."}, "notes": ["Spin–orbit coupling, which is left out, splits a partly filled f shell, and may change this gap markedly.", "The remaining notes are on the crystal's structure and ground state.", "A partly filled 5f shell has several states in r²SCAN, and a calculation can end in one that is up to 0.1 eV per atom above the lowest, with another gap and another ranking of the magnetic orders.", "r²SCAN puts the filled 5f levels of plutonium too high and the empty ones too low, so the real gap may be much wider than r²SCAN's, as it was by 1.5 to 2 eV in our tests of three dioxides.", "r²SCAN can choose the wrong magnetic order, or give one to a crystal that really has none."], "caution": "Some of these results are doubtful; see the notes after them.", "structure": {"cell": {"a": 5.492, "c": 12.173}, "sites": [["K", "2c", "1/3", "2/3", 0.25], ["Pu", "2b", 0, 0, 0], ["F", "12i", 0.0023, 0.3031, 0.1007]], "relaxed_in": "r²SCAN", "starting_structure": "a calculated one from the Alexandria database"}, "values": {"band_gap_eV": 3.84, "gap_type": "direct", "valence_top_at": "M", "conduction_bottom_at": "M", "least_direct_gap_eV": 3.84, "band_gap_with_spin_orbit_eV": null}, "ground_state": {"method": "r²SCAN", "program": "dft", "energy_above_hull_meV_per_atom": 0, "band_gap_eV": 1.66, "band_gap_with_spin_orbit_eV": 1.59, "magnetic_order": "ferromagnetic", "kind_of_order_is_decided_in_this_method": false}, "notes_on_the_results": {"notes": ["Both edges belong to the majority spin.", "HSE06's state is the lower of two that were found with the d or f orbitals filled differently, by 119 meV per atom.", "HSE06 with spin–orbit coupling isn't set up here for magnets. The change that the coupling makes in r²SCAN would leave a gap of 3.77 eV, but what it does to this partly filled shell there needn't hold in HSE06.", "The remaining notes are on the crystal's structure and ground state.", "The ground state's moments on plutonium are the spins alone, without the orbital moments that spin–orbit coupling brings. The real moments on plutonium, and their order, may be quite different, or they may vanish.", "The magnetic order is undecided, since the lowest states are too close to rank with confidence."]}, "run_times": {"this_property": ["HSE06 single point with band energies, 3 runs (16 atoms, 32 k-points, bands at 1 k-point, spin-polarised): 85 s to 37 min each on 16 vCPUs, summing to 55 min.", "PBEsol+U single point, 4 runs (16 atoms, 12 k-points, spin-polarised): 18 s to 1.8 min each on 4 vCPUs (Intel Xeon), summing to 3.0 min.", "PBEsol+U search for the lowest filling of the orbitals (16 atoms, 12 k-points, spin-polarised, light settings): 10 min on 4 vCPUs (Intel Xeon).", "HSE06 single point with band energies, with its SCF unconverged, 2 runs (16 atoms, 32 k-points, bands at 1 k-point, spin-polarised): 2.4 to 5.3 min each on 16 vCPUs.", "Together these used 18 vCPU-hours."]}}